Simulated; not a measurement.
{"formula": "(NH4)2HPO4", "space_group": "P2_1/c", "property": "band gap", "method": {"name": "HSE06, without phonons or spin–orbit coupling, but for the values that name the coupling", "program": "dft", "known_error": "In our tests on crystals of molecules or rare-gas atoms, HSE06's gap was 2 to 4.6 eV narrower than our G₀W₀'s and 3.8 narrower than one measured band gap, though 0.3 above one edge of absorption."}, "structure": {"cell": {"a": 10.642, "b": 6.634, "c": 7.791, "beta": 110.05}, "sites": [["N", "4e", 0.0477, 0.1056, 0.2134], ["N", "4e", 0.3768, 0.109, 0.1518], ["H", "4e", 0.0021, 0.1045, 0.3108], ["H", "4e", 0.0246, 0.6553, 0.4066], ["H", "4e", 0.085, -0.0342, 0.1972], ["H", "4e", 0.1236, 0.2133, 0.2483], ["H", "4e", 0.3259, 0.6308, 0.95], ["H", "4e", 0.3216, 0.0999, 0.0128], ["H", "4e", 0.3326, 0.2148, 0.2099], ["H", "4e", 0.3786, -0.0302, 0.2125], ["H", "4e", 0.4735, 0.1549, 0.1665], ["P", "4e", 0.2526, 0.6019, 0.1844], ["O", "4e", 0.1245, 0.7252, 0.1048], ["O", "4e", 0.2324, 0.0904, 0.7795], ["O", "4e", 0.3011, 0.5233, 0.0245], ["O", "4e", 0.3658, 0.7313, 0.3137]], "relaxed_in": "r²SCAN+rVV10", "starting_structure": "a measured one from the Crystallography Open Database"}, "values": {"band_gap_eV": 6.85, "gap_type": "direct", "valence_top_at": "Γ", "conduction_bottom_at": "Γ", "least_direct_gap_eV": 6.85, "band_gap_with_spin_orbit_eV": 6.85}, "ground_state": {"method": "r²SCAN+rVV10", "program": "dft", "energy_above_hull_meV_per_atom": 0, "band_gap_eV": 5.53, "magnetic_order": "none"}, "notes_on_the_results": {"notes": ["Spin–orbit coupling doesn't change the gap in r²SCAN on this structure, and so is taken not to change HSE06's.", "The remaining notes are on the crystal's structure and ground state.", "Its volume ends 5% smaller than in the measured structure from which it began. The calculation leaves out thermal and zero-point expansion."]}, "run_times": {"this_property": ["HSE06 single point with band energies (64 atoms, 12 k-points, bands at 6 k-points): 23 s on 16 vCPUs (AMD EPYC).", "r²SCAN single point, 2 runs (64 atoms): 7 s (24 k-points) and 9 s (72 k-points) on 16 vCPUs (AMD EPYC).", "r²SCAN single point with band energies, 2 runs (64 atoms, 24 k-points): 9 s (bands at 5 k-points) and 17 s (bands at 55 k-points) on 16 vCPUs (AMD EPYC).", "r²SCAN+SOC single point with band energies (64 atoms, 24 k-points, with a search for the band edges over many further k-points): 30 s on 16 vCPUs (AMD EPYC).", "Together these used 25 vCPU-minutes.", "Of these, the runs added for a study of the band edges with spin–orbit coupling (methods run: r²SCAN, r²SCAN+SOC) used 19 vCPU-minutes.", "A calculation may also rest on runs that weren't added for it."]}}